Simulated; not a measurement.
{"formula": "GaAlP2", "space_group": "I-42d", "property": "surface energy and band edges", "of": {"face": "(1 0 1)", "termination": "half a plane of P, with Ga at 0.61 Å, P at 1.22 Å and Al at 1.83 Å beneath it as cut"}, "method": {"name": "r²SCAN on a slab, with HSE06 for the band edges that are marked so", "program": "dft", "known_error": "In our tests on ten faces, ionisation energies were on average 0.4 eV off in HSE06 and 0.8 in r²SCAN, and up to 1.1 and 1.7 too low (MgO), and seven faces' affinities 0.3 and 0.4 eV off on average, and up to 0.9 and 1.2; the surface energy is untested."}, "notes": ["The band edges are the crystal's own, and leave out the face's states in the gap.", "The cut leaves half of one plane on each side, and a face that ends in a whole plane can have very different values.", "The cut breaks 9.0 Ga–P (2.37 Å) and 3.0 Al–P (2.37 Å) bonds per nm², for the two new faces together.", "The slab is bare and stoichiometric. A learned potential (PET-OMat) chose its cut and starting positions, from which r²SCAN relaxed it, with its middle held. A reconstruction may have been missed.", "The remaining notes are on the crystal's structure and ground state.", "The gap in r²SCAN is typically 20 to 30% too narrow, by our tests."], "caution": "Some of these results are doubtful; see the notes after them.", "structure": {"cell": {"a": 5.465, "c": 10.935}, "sites": [["Ga", "4a", 0, 0, 0], ["Al", "4b", 0, 0, 0.5], ["P", "8d", 0.2496, 0.25, 0.125]], "relaxed_in": "r²SCAN", "starting_structure": "a calculated one from the Alexandria database", "slab": {"atoms": 80, "thickness_A": 24.4, "surface_cell": {"a": 5.47, "b": 12.22, "gamma": 90.0}}}, "values": {"surface_energy_J_per_m2": 1.31, "ionisation_energy_eV": 5.25, "electron_affinity_eV": 3.33, "ionisation_energy_hse06_eV": 5.43, "electron_affinity_hse06_eV": 3.15, "gap_at_face_eV": 1.52, "empty_surface_states_below_conduction_bottom_eV": 0.4, "tensile_surface_stress_averaged_over_directions_N_per_m": 1.6, "outer_atoms_move_out_from_slab_middle_A": {"P": -0.3}}, "ground_state": {"method": "r²SCAN", "program": "dft", "energy_above_hull_meV_per_atom": 4, "magnetic_order": "none"}, "notes_on_the_results": {"notes": ["Relaxing forms new P–P bonds of 2.28 Å.", "It moves Ga atoms by up to 1.3 Å, so the values are of a face that has rearranged, and may no longer end as it was cut."]}, "run_times": {"this_property": ["The learned potential PET-OMat, first guess at the structure, which DFT may not use (8 atoms): 6 s on 4 vCPUs (Intel Xeon).", "The learned potential PET-OMat, screening and relaxations of candidate slabs, 4 runs (at most 128 atoms): from 22 s (1 face) to 4.3 min (13 faces) on 16 vCPUs (Intel Xeon), summing to 6.2 min.", "r²SCAN relaxation in a fixed cell, 6 runs (cell with vacuum): from 13 s (24 atoms, 9 k-points, 4 steps) to 55 s (80 atoms, 6 k-points, 6 steps) on 16 vCPUs (AMD EPYC), summing to 3.2 min.", "r²SCAN single point, 6 runs: from 8 s (8 atoms, 63 k-points) to 25 s (24 atoms, 9 k-points, cell with vacuum) on 4 vCPUs (AMD EPYC), summing to 1.7 min.", "r²SCAN single point, 6 runs (cell with vacuum): from 19 s (40 atoms, 9 k-points) to 42 s (80 atoms, 8 k-points) on 16 vCPUs (AMD EPYC), summing to 2.7 min.", "r²SCAN single point with band energies, 3 runs (cell with vacuum): from 50 s (40 atoms, 9 k-points, bands at 20 k-points) to 1.9 min (80 atoms, 8 k-points, bands at 18 k-points) on 16 vCPUs (AMD EPYC), summing to 3.9 min.", "r²SCAN single point with band energies (8 atoms, 75 k-points, bands at 1 k-point): 6 s on 4 vCPUs (AMD EPYC).", "HSE06 single point with band energies (8 atoms, 75 k-points, bands at 3 k-points): 11 s on 16 vCPUs (AMD EPYC).", "HSE06 single point, 3 runs (cell with vacuum): from 79 s (24 atoms, 4 k-points) to 16 min (48 atoms, 6 k-points) on 16 vCPUs (AMD EPYC), summing to 25 min.", "Together these used 11 vCPU-hours.", "These runs were for 3 cuts of its faces together."]}}